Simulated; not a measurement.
{"formula": "CaSn2F6", "space_group": "C2/c", "property": "effective masses", "method": {"name": "r²SCAN without spin–orbit coupling or phonons, as the bare bands' conductivity masses, averaged over each edge's carriers at 300 K", "program": "The DFT code and BoltzTraP2 26.3.1", "known_error": "In our tests against HSE06 with spin–orbit coupling, r²SCAN's mean masses were 8% off for the electrons of 12 semiconductors and 13% off for the holes of nine, which were mostly too light."}, "notes": ["A carrier's mass is the harmonic mean over directions.", "The distance to the next band is the least at one k-point, among the states within 0.1 eV of the edge.", "Coordinates of k are in the reciprocal axes of the conventional cell.", "The remaining notes are on the crystal's structure and ground state.", "The gap of a halide in r²SCAN is typically 25 to 35% too narrow, by our tests."], "caution": "The crystal's structure or ground state is in some doubt; see the notes after the results.", "structure": {"cell": {"a": 9.589, "b": 11.355, "c": 5.37, "beta": 103.34}, "sites": [["Ca", "4e", 0, 0.1215, 0.25], ["Sn", "8f", 0.1749, 0.3873, 0.1035], ["F", "8f", 0.1268, 0.3023, 0.4141], ["F", "8f", 0.14, 0.0409, 0.6177], ["F", "8f", 0.1357, 0.1971, -0.0191]], "relaxed_in": "r²SCAN", "starting_structure": "a calculated one from the Alexandria database"}, "values": {"electron_mass_mₑ": 2.5, "electron_masses_by_direction_mₑ": {"along c": 1.3, "normal to the bc plane": 3.7, "along b": 6.2}, "electron_density_of_states_mass_mₑ": 6.0, "effective_density_of_conduction_states_at_300_K_per_cm3": 3.7e+20, "conduction_bottom_at": "near k = (0.07, 0.07, 0.25)", "distance_to_the_next_conduction_band_eV": 0.12, "hole_mass_mₑ": 1.5, "hole_masses_by_direction_mₑ": {"along b": 0.79, "at 4° from [10−1]": 2.0, "at 28° from [101]": 4.9}, "hole_density_of_states_mass_mₑ": 2.1, "effective_density_of_valence_states_at_300_K_per_cm3": 7.4e+19, "valence_top_at": "Γ", "distance_to_the_next_valence_band_eV": 0.37}, "ground_state": {"method": "r²SCAN", "program": "dft", "energy_above_hull_meV_per_atom": 47, "magnetic_order": "none"}, "notes_on_the_results": {"notes": ["The remaining notes are on the crystal's structure and ground state.", "The crystal's relaxation moved far from the starting structure.", "The crystal lies 47 meV per atom above another structure of this formula, a measured one (COD 1526708) in space group P-1."]}, "run_times": {"this_property": ["r²SCAN single point with band energies, 5 runs (18 atoms, 36 k-points): from 9 s (bands at 63 k-points) to 27 s (bands at 320 k-points) on 16 vCPUs (AMD EPYC), summing to 1.7 min.", "r²SCAN single point with band energies, 2 runs (18 atoms, 36 k-points): 9 s (bands at 1 k-point) and 14 s (bands at 5 k-points) on 4 vCPUs (AMD EPYC).", "BoltzTraP2, band interpolation and Boltzmann transport (18 atoms, 5 bands, 589 irreducible k-points): 42 s on 4 vCPUs (AMD EPYC).", "Together these used 31 vCPU-minutes."]}}